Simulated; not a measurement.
{"formula": "Rb2LiPbI5", "space_group": "Cmc2_1", "property": "orbital make-up of the electronic states", "method": {"name": "r²SCAN+rVV10, with Löwdin's projections of the states", "program": "our DFT code", "known_error": "In our tests on 61 crystals, our DFT code and VASP agreed within 0.05 eV on a centre and 1 point on a share nine times in ten, but another choice of orbitals often changes a share by 10 to 60% of itself, and typically moves a centre by 0.1 eV, or by 0.3 for an early metal's d and 0.7 for a metal's p."}, "notes": ["Our DFT code projects the states on free atoms' orbitals, made orthogonal by Löwdin's method, and our own script averages over energy, so counts and shares are approximate.", "A shell's centre is the mean energy of the middle 80% of its filled states, over all its element's atoms, and its marks are the means around their 10% and 90% points. Its count includes its share of the bonds, so a formally empty shell has one too.", "Energies are from the valence-band top, and states are counted down to −17 eV. A shell may have gaps between its marks, so its centre is a mean and needn't be a level. Weight in a distant band can pull a mark far out, and the centre too.", "The shares of the highest filled and the lowest empty state are means over any states that are degenerate with them. Those within 0.3 eV can differ, since a flatter band nearby can outweigh that state.", "The rest of the states lies in shells that aren't named, such as most elements' outer s, or in no orbital, as between the atoms. Most metals' empty p shells aren't projected on, so their neighbours' counts and shares take in part of that weight.", "These states are calculated without spin–orbit coupling, which would split I 5p, Pb 6p and Rb 4p.", "The remaining notes are on the crystal's structure and ground state.", "Without spin–orbit coupling, the gap in r²SCAN+rVV10 of a halide of Tl or Pb is typically about 10% too narrow.", "With spin–orbit coupling a gap in r²SCAN+rVV10 is usually too narrow, so it needn't be nearer the real one than the gap without."], "caution": "The crystal's structure or ground state is in some doubt; see the notes after the results.", "values": {"filled_shells": {"Rb 4p": {"electrons_per_atom": 6.0, "centre_eV": -9.76, "lower_mark_eV": -9.9, "upper_mark_eV": -9.6}, "Pb 6s": {"electrons_per_atom": 2.0, "centre_eV": -6.79, "lower_mark_eV": -8.4, "upper_mark_eV": -1.6}, "Pb 6p": {"electrons_per_atom": 1.6, "centre_eV": null, "lower_mark_eV": null, "upper_mark_eV": -1.5}, "I 5p": {"electrons_per_atom": 5.5, "centre_eV": -1.1, "lower_mark_eV": -2.3, "upper_mark_eV": -0.3}}, "shares_within_0.3_eV_of_the_valence_band_top_percent": {"I 5p": 93, "Pb 6s": 5, "the rest": 1}, "shares_within_0.3_eV_of_the_conduction_band_bottom_percent": {"Pb 6p": 73, "I 5p": 13, "the rest": 13}, "shares_of_the_highest_filled_state_percent": {"I 5p": 86, "Pb 6s": 13, "the rest": 1}, "shares_of_the_lowest_empty_state_percent": {"Pb 6p": 77, "I 5p": 10, "the rest": 13}}, "structure": {"cell": {"a": 4.782, "b": 20.639, "c": 14.822}, "sites": [["Rb", "4a", 0, 0.1097, 0], ["Rb", "4a", 0, 0.1257, 0.3636], ["Li", "4a", 0, 0.4472, 0.2555], ["Pb", "4a", 0, 0.2021, 0.6662], ["I", "4a", 0, 0.0439, 0.6614], ["I", "4a", 0, 0.2904, 0.0192], ["I", "4a", 0, 0.31, 0.3176], ["I", "4a", 0, 0.3545, 0.6798], ["I", "4a", 0, 0.5042, 0.4174]], "relaxed_in": "r²SCAN+rVV10", "starting_structure": "a calculated one from the Alexandria database"}, "ground_state": {"method": "r²SCAN+rVV10", "program": "our DFT code", "energy_above_hull_meV_per_atom": 3, "magnetic_order": "none"}, "notes_on_the_results": {"notes": ["Part of Pb 6p lies far down, among the s bands, which pull its lower mark down to −10.6 eV, and can pull its centre too, which comes out at −2.96 eV, so neither is given as a value.", "The highest energy at which Rb 4p holds most of the states is −9.53 eV, and the next band begins 2.10 eV above that.", "The remaining notes are on the crystal's structure and ground state.", "The crystal's relaxation moved far from the starting structure."]}, "run_times": {"this_property": ["Our DFT code, r²SCAN+rVV10 single point with density of states (18 atoms, 108 k-points, 576-point k-mesh for the density of states): 5.3 min on 16 vCPUs (Intel Xeon)."]}}